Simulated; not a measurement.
{"series": "Responses to fields and strains: AlN with n In on cation sites, in a cell of 48 formula units, as a film at +1% strain", "what_changes": "the number n", "about": "These values are gathered from the members' own records, and the series may have further members that aren't given here. A pair of members is compared in the methods that have both. The methods disagree on it if two put it in opposite orders, each by more than any stated margin, and it's otherwise too close to tell if one is within that margin. Signs are counted likewise. A percentage is null where the mean size is within the margin. Agreement between methods doesn't show that they're right.", "quantities": [{"quantity": "the wurtzite phase's static permittivity along c", "methods_and_checks": ["DFT, for one domain at 0 K, from structures that the learned potential PET-MAD proposed. Each functional has its own relaxations. Against measurements, the static permittivity of stress-free cells in r²SCAN+rVV10 had errors of −35 to +15% (9 values) in AlN and its alloys."], "members": [{"member": "n = 0 (Al48N48)", "r²SCAN+rVV10": 9.34, "r²SCAN": 9.35, "PBEsol": 10.02, "LDA": 9.75}, {"member": "n = 4 (Al44In4N48)", "r²SCAN+rVV10": 9.66, "r²SCAN": 9.68, "PBEsol": 10.35, "LDA": 10.05}, {"member": "n = 8 (Al40In8N48)", "r²SCAN+rVV10": 9.98, "r²SCAN": 10.02, "PBEsol": 10.67, "LDA": 10.34}, {"member": "n = 16 (Al32In16N48)", "r²SCAN+rVV10": 10.66, "r²SCAN": 10.71, "PBEsol": 11.4, "LDA": 11.0}], "agreement": {"margin": 0.05, "all methods": {"on_each_member's_sign": {"agree": 4, "disagree": 0}, "on_each_pair's_order": {"agree": 6, "disagree": 0}}, "r²SCAN against r²SCAN+rVV10": {"on_each_member's_sign": {"agree": 4, "disagree": 0}, "on_each_pair's_order": {"agree": 6, "disagree": 0}, "mean_difference": 0.03, "mean_absolute_difference_as_percent_of_the_mean_size": 0.3, "mean_absolute_difference_in_changes_between_members_as_percent_of_their_mean_size": 3.3}, "PBEsol against r²SCAN+rVV10": {"on_each_member's_sign": {"agree": 4, "disagree": 0}, "on_each_pair's_order": {"agree": 6, "disagree": 0}, "mean_difference": 0.7, "mean_absolute_difference_as_percent_of_the_mean_size": 7.1, "mean_absolute_difference_in_changes_between_members_as_percent_of_their_mean_size": 4.2}, "LDA against r²SCAN+rVV10": {"on_each_member's_sign": {"agree": 4, "disagree": 0}, "on_each_pair's_order": {"agree": 6, "disagree": 0}, "mean_difference": 0.375, "mean_absolute_difference_as_percent_of_the_mean_size": 3.8, "mean_absolute_difference_in_changes_between_members_as_percent_of_their_mean_size": 5.6}}}, {"quantity": "the wurtzite phase's e33, in C/m²", "methods_and_checks": ["DFT, for one domain at 0 K, from structures that the learned potential PET-MAD proposed. Each functional has its own relaxations. Against measurements, the constants e of stress-free cells in r²SCAN+rVV10 had errors of −13 to +24% (14 values) in AlN and its alloys."], "members": [{"member": "n = 0 (Al48N48)", "r²SCAN+rVV10": 1.69, "r²SCAN": 1.65, "PBEsol": 1.78, "LDA": 1.84}, {"member": "n = 4 (Al44In4N48)", "r²SCAN+rVV10": 1.63, "r²SCAN": 1.57, "PBEsol": 1.68, "LDA": 1.74}, {"member": "n = 8 (Al40In8N48)", "r²SCAN+rVV10": 1.55, "r²SCAN": 1.5, "PBEsol": 1.58, "LDA": 1.64}, {"member": "n = 16 (Al32In16N48)", "r²SCAN+rVV10": 1.48, "r²SCAN": 1.43, "PBEsol": 1.47, "LDA": 1.53}], "agreement": {"margin": 0.015, "all methods": {"on_each_member's_sign": {"agree": 4, "disagree": 0}, "on_each_pair's_order": {"agree": 6, "disagree": 0}}, "r²SCAN against r²SCAN+rVV10": {"on_each_member's_sign": {"agree": 4, "disagree": 0}, "on_each_pair's_order": {"agree": 6, "disagree": 0}, "mean_difference": -0.05, "mean_absolute_difference_as_percent_of_the_mean_size": 3.1, "mean_absolute_difference_in_changes_between_members_as_percent_of_their_mean_size": 8.5}, "PBEsol against r²SCAN+rVV10": {"on_each_member's_sign": {"agree": 4, "disagree": 0}, "on_each_pair's_order": {"agree": 6, "disagree": 0}, "mean_difference": 0.04, "mean_absolute_difference_as_percent_of_the_mean_size": 2.8, "mean_absolute_difference_in_changes_between_members_as_percent_of_their_mean_size": 45.1}, "LDA against r²SCAN+rVV10": {"on_each_member's_sign": {"agree": 4, "disagree": 0}, "on_each_pair's_order": {"agree": 6, "disagree": 0}, "mean_difference": 0.1, "mean_absolute_difference_as_percent_of_the_mean_size": 6.3, "mean_absolute_difference_in_changes_between_members_as_percent_of_their_mean_size": 45.1}}}, {"quantity": "the wurtzite phase's d33 with its plane clamped, in pm/V", "methods_and_checks": ["DFT, for one domain at 0 K, from structures that the learned potential PET-MAD proposed. Each functional has its own relaxations. Against measurements, the constants d of stress-free cells in r²SCAN+rVV10 had errors of −22 to +28% (9 values) in AlN and its alloys."], "members": [{"member": "n = 0 (Al48N48)", "r²SCAN+rVV10": 4.78, "r²SCAN": 4.65, "PBEsol": 5.5, "LDA": 5.43}, {"member": "n = 4 (Al44In4N48)", "r²SCAN+rVV10": 4.72, "r²SCAN": 4.57, "PBEsol": 5.29, "LDA": 5.21}, {"member": "n = 8 (Al40In8N48)", "r²SCAN+rVV10": 4.61, "r²SCAN": 4.47, "PBEsol": 5.05, "LDA": 4.97}, {"member": "n = 16 (Al32In16N48)", "r²SCAN+rVV10": 4.77, "r²SCAN": 4.62, "PBEsol": 5.04, "LDA": 4.94}], "agreement": {"margin": 0.05, "all methods": {"on_each_member's_sign": {"agree": 4, "disagree": 0}, "on_each_pair's_order": {"agree": 3, "disagree": 0, "too_close_to_tell": 3}}, "r²SCAN against r²SCAN+rVV10": {"on_each_member's_sign": {"agree": 4, "disagree": 0}, "on_each_pair's_order": {"agree": 4, "disagree": 0, "too_close_to_tell": 2}, "mean_difference": -0.142, "mean_absolute_difference_as_percent_of_the_mean_size": 3.0, "mean_absolute_difference_in_changes_between_members_as_percent_of_their_mean_size": 12.5}, "PBEsol against r²SCAN+rVV10": {"on_each_member's_sign": {"agree": 4, "disagree": 0}, "on_each_pair's_order": {"agree": 3, "disagree": 0, "too_close_to_tell": 3}, "mean_difference": 0.5, "mean_absolute_difference_as_percent_of_the_mean_size": 10.6, "mean_absolute_difference_in_changes_between_members_as_percent_of_their_mean_size": 264.3}, "LDA against r²SCAN+rVV10": {"on_each_member's_sign": {"agree": 4, "disagree": 0}, "on_each_pair's_order": {"agree": 3, "disagree": 0, "too_close_to_tell": 3}, "mean_difference": 0.417, "mean_absolute_difference_as_percent_of_the_mean_size": 8.8, "mean_absolute_difference_in_changes_between_members_as_percent_of_their_mean_size": 280.4}}}, {"quantity": "the wurtzite phase's thickness coupling kt², in %", "methods_and_checks": ["DFT, for one domain at 0 K, from structures that the learned potential PET-MAD proposed. Each functional has its own relaxations. Against measurements, the coupling of stress-free cells in r²SCAN+rVV10 had errors of −4 to +94% (7 values) in AlN and its alloys."], "members": [{"member": "n = 0 (Al48N48)", "r²SCAN+rVV10": 8.9, "r²SCAN": 8.5, "PBEsol": 10.0, "LDA": 10.4}, {"member": "n = 4 (Al44In4N48)", "r²SCAN+rVV10": 8.2, "r²SCAN": 7.7, "PBEsol": 8.9, "LDA": 9.3}, {"member": "n = 8 (Al40In8N48)", "r²SCAN+rVV10": 7.5, "r²SCAN": 7.0, "PBEsol": 7.8, "LDA": 8.2}, {"member": "n = 16 (Al32In16N48)", "r²SCAN+rVV10": 7.0, "r²SCAN": 6.5, "PBEsol": 6.9, "LDA": 7.2}], "agreement": {"margin": 0.15, "all methods": {"on_each_member's_sign": {"agree": 4, "disagree": 0}, "on_each_pair's_order": {"agree": 6, "disagree": 0}}, "r²SCAN against r²SCAN+rVV10": {"on_each_member's_sign": {"agree": 4, "disagree": 0}, "on_each_pair's_order": {"agree": 6, "disagree": 0}, "mean_difference": -0.475, "mean_absolute_difference_as_percent_of_the_mean_size": 6.0, "mean_absolute_difference_in_changes_between_members_as_percent_of_their_mean_size": 4.7}, "PBEsol against r²SCAN+rVV10": {"on_each_member's_sign": {"agree": 4, "disagree": 0}, "on_each_pair's_order": {"agree": 6, "disagree": 0}, "mean_difference": 0.5, "mean_absolute_difference_as_percent_of_the_mean_size": 7.0, "mean_absolute_difference_in_changes_between_members_as_percent_of_their_mean_size": 62.5}, "LDA against r²SCAN+rVV10": {"on_each_member's_sign": {"agree": 4, "disagree": 0}, "on_each_pair's_order": {"agree": 6, "disagree": 0}, "mean_difference": 0.875, "mean_absolute_difference_as_percent_of_the_mean_size": 11.1, "mean_absolute_difference_in_changes_between_members_as_percent_of_their_mean_size": 67.2}}}, {"quantity": "the wurtzite phase's C33, in GPa", "methods_and_checks": ["DFT, for one domain at 0 K, from structures that the learned potential PET-MAD proposed. Each functional has its own relaxations. Against measurements, the stiffness of stress-free cells in r²SCAN+rVV10 had errors of −16 to +14% (19 values) in AlN and its alloys."], "members": [{"member": "n = 0 (Al48N48)", "r²SCAN+rVV10": 355.0, "r²SCAN": 355.0, "PBEsol": 325.0, "LDA": 340.0}, {"member": "n = 4 (Al44In4N48)", "r²SCAN+rVV10": 345.0, "r²SCAN": 344.0, "PBEsol": 319.0, "LDA": 334.0}, {"member": "n = 8 (Al40In8N48)", "r²SCAN+rVV10": 336.0, "r²SCAN": 335.0, "PBEsol": 313.0, "LDA": 329.0}, {"member": "n = 16 (Al32In16N48)", "r²SCAN+rVV10": 310.0, "r²SCAN": 309.0, "PBEsol": 293.0, "LDA": 309.0}], "agreement": {"margin": 1.5, "all methods": {"on_each_member's_sign": {"agree": 4, "disagree": 0}, "on_each_pair's_order": {"agree": 6, "disagree": 0}}, "r²SCAN against r²SCAN+rVV10": {"on_each_member's_sign": {"agree": 4, "disagree": 0}, "on_each_pair's_order": {"agree": 6, "disagree": 0}, "mean_difference": -0.75, "mean_absolute_difference_as_percent_of_the_mean_size": 0.2, "mean_absolute_difference_in_changes_between_members_as_percent_of_their_mean_size": 2.1}, "PBEsol against r²SCAN+rVV10": {"on_each_member's_sign": {"agree": 4, "disagree": 0}, "on_each_pair's_order": {"agree": 6, "disagree": 0}, "mean_difference": -24.0, "mean_absolute_difference_as_percent_of_the_mean_size": 7.1, "mean_absolute_difference_in_changes_between_members_as_percent_of_their_mean_size": 29.2}, "LDA against r²SCAN+rVV10": {"on_each_member's_sign": {"agree": 4, "disagree": 0}, "on_each_pair's_order": {"agree": 6, "disagree": 0}, "mean_difference": -8.5, "mean_absolute_difference_as_percent_of_the_mean_size": 2.5, "mean_absolute_difference_in_changes_between_members_as_percent_of_their_mean_size": 31.9}}}]}